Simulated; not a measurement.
{"subject": "A substitution in water: the B–O bond of O[B-:1](F)(F)[OH:2], attacked in water by HF, with 3 further water molecules", "context": "The etchant is met in dilute HF. Clusters and etchants are crossed systematically, so this needn't be a workable etch, and one step's rate isn't a film's etch rate.", "cluster_smiles": "O[B-:1](F)(F)[OH:2]", "etchant_smiles": "[FH:3]", "numbered_atoms": "1 is the centre, 2 leaves it, and 3 or an atom like it attacks. Protons on N, O, S and halogens are free to move, so the names are of the starting forms.", "total_charge": -1, "method": {"search": "A learned potential (OrbMol-v2), with a correction for the solvent that we fitted to DFT, searched at random for the complexes, intermediates and saddles, with protons passing directly or by way of the other molecules. It kept only paths on which the named etchant breaks the named bond, though a water may bind the centre too, and which leave the cluster's other bonds whole. So an attack by another of the molecules, on another bond or on a capping group may be faster. Most of that search ran on a quicker network that we taught to copy the potential, which then refined the lowest. All structures are closed shells, so no path by way of radicals, or of the solid's own electrons and holes, was searched.", "structures_and_vibrations": "B3LYP-D4 in PySCF, in a C-PCM continuum of water with SMD's radii (but at least 2 Å for metals), then converged the lowest candidates, followed each saddle downhill to both its ends by relaxations in short steps, and gave the vibrations, by differences of its forces. Its basis is def2-SVP on H to F, and def2-TZVP on heavier atoms without the main groups' f functions, with diffuse functions on N, chalcogens and halogens. Every structure, vibration and energy here is from DFT or beyond. ", "energies": "Final energies are single points by PySCF, in the def2-TZVPD basis with density fitting, in SMD's continuum of water at 25 °C, with SMD18's radii for Br and I and at least 2 Å for each metal. Elements past Kr have def2's scalar-relativistic core potentials, and there is no other relativity, no spin–orbit coupling and no counterpoise correction. The second continuum is C-PCM, with 1.2 times the van der Waals radii (1.32 Å for H, and at least 2.4 Å for metals) and no surface tensions. The values in a vacuum are on the same structures. There most ions with two or more negative charges don't bind their last electrons, which only the basis holds in. CCSD(T) is a composite estimate of its basis limit in a vacuum, with ωB97M-V's solvation energy added: Hartree–Fock in quadruple zeta, MP2's correlation extrapolated from triple and quadruple zeta (both by PySCF), and Psi4's DLPNO-CCSD(T) less its local MP2 in triple zeta, with its normal cut-offs, but for a tight one on pairs and looser ones on triples. The bases are jun-cc-pV(n+d)Z for H, B to F and Al to Cl, cc-pwCVnZ for the d block, and aug-cc-pwCVnZ less its highest diffuse shell for the heavier p block, with core potentials from Cu on. The d block's outer cores and the heavier p block's d shells are correlated, and other cores are frozen. On 14 small reactions of ours, the local approximation was 0.014 eV (0.6% of their mean size) from canonical CCSD(T) on average, and at most 0.04 eV (3%), and bound every complex a little too weakly. ωB97M-V was repeated in def2-QZVPPD, as a check of the basis. Psi4 repeated ωB97M-V as a second code, with PCMSolver's IEF-PCM on the same spheres, in the median of five tilings. It began from PySCF's orbitals in a small basis, and took from PySCF SMD's surface tensions and any core potentials' integrals.", "charges_and_bond_orders": "Charges, Wiberg's bond orders (both in intrinsic atomic orbitals) and frontier levels are ωB97M-V's in SMD. Atoms are numbered by their lines in that point's own structure, and angles are in degrees.", "free_energies": "A free energy adds to each method's energy the zero-point and thermal terms of a rigid rotor and harmonic oscillator, with Grimme's free-rotor entropy for soft modes, at 1 mol/L. Each state is the lowest arrangement that was found for it, with no symmetry number or entropy of conformers, so values are for one bond. Changes of conformer and of hydrogen bonds, the moves of protons away from an intermediate's centre or within the reactants' and products' complexes, and a metal's uptake of water are all taken to be fast.", "barriers_and_rates": "The barrier is the largest rise in free energy along the path, from the separate reactants, their complex, or any intermediate that is reached before that rise's top. B3LYP-D4, with estimated thermal terms, judges which minima off the path are so reached. But where such a minimum seemed deep enough to raise the barrier, and its way in lay within about 30 kJ/mol of that top, ωB97M-V at 25 °C settles it for all methods. Every method's barrier is along the path that is lowest by ωB97M-V, which needn't be its own lowest. Rates are Eyring's, with no tunnelling or recrossing. The continuum is that of pure water at 25 °C at every temperature, which is a rough stand-in for a hot or concentrated bath, and its own entropy is counted in the energy. Bringing molecules together costs a gas's entropy here, so a barrier from the separate reactants probably grows too fast with temperature, by roughly 15 kJ/mol in 100 K, and these rates give no reliable activation energy."}, "known_errors": "These calculations missed their check against measurements, in every method. On 31 measured rates of molecules in water, ωB97M-V's barriers are 13 kJ/mol (17%) off on average, which is over a hundredfold in rate. It orders 49 of 53 clearly different pairs of molecules' rates rightly, but its differences are about as far off as the measured ones are large. Against 19 etch rates of Si, Ge and their compounds, each taken as one site's barrier, it's 27 kJ/mol (30%) off, and orders only 16 of 21 clear pairs rightly, so it doesn't predict selectivities. Its 22 activation energies are 30 kJ/mol (51%) too low on average. No molecule tested an oxidation, fluoride's attack on Si, or any bond of Si or Ge but Si–O, and nothing tested HfO₂, ZrO₂, a low-k film or any III–V compound but AlN. For four reactions of fluoroborates, ωB97M-V's barriers are 16 kJ/mol (17%) off on average. In our own tests, three new searches in place of the one, with an earlier and less thorough way of following them up, moved 102 barriers by 4 kJ/mol (6%) on average, 13 of them by over 10, and by at most 26. Converging and vibrating the structures again in a triple-zeta basis on every atom moved 21 smaller cases' barriers by 1.2 kJ/mol (1.4%) on average, and by at most 4. The forces leave out the grid's response. Adding it, on a finer grid, moved 34 structures' free energies by 0.3 kJ/mol on average (0.4% of a typical barrier), and by at most 3.", "separate_reactants": {"about": "The zero of every level is the cluster alone at 1 mol/L, and the etchant together with its waters at 1 mol/L, each in the continuum.", "cluster": {"centre": "B2", "centre's_charge": 1.02, "centre's_neighbours": [{"atoms": "B2–O3", "group": "OH, which leaves", "length_ang": 1.444, "bond_order": 0.82, "charge": -0.84, "hydrogen_bonds_accepted": 0}, {"atoms": "B2–O1", "group": "OH", "length_ang": 1.444, "bond_order": 0.82, "charge": -0.84, "hydrogen_bonds_accepted": 0, "angle_from_the_leaving_atom": 108}, {"atoms": "B2–F4", "group": "F", "length_ang": 1.452, "bond_order": 0.67, "charge": -0.56, "hydrogen_bonds_accepted": 0, "angle_from_the_leaving_atom": 111}, {"atoms": "B2–F5", "group": "F", "length_ang": 1.452, "bond_order": 0.67, "charge": -0.56, "hydrogen_bonds_accepted": 0, "angle_from_the_leaving_atom": 111}], "highest_filled_eV": -10.565, "lowest_empty_eV": 0.765}, "etchant_with_its_waters": {"molecules": "HF + 3 H₂O", "highest_filled_eV": -11.694}}, "mechanism": "dissociative: the bond breaks before the new group binds", "lowest_path_found": [{"point": "the reactants' complex", "molecules": "BH₂O₂F₂⁻ + HF + 3 H₂O", "free_energy_at_25_C_kJ_per_mol": {"ωB97M-V": 8.4, "PBE0-D3(BJ)": 3.9, "r²SCAN-D4": -1.4, "LC-ωPBE-D3(BJ)": 10.0, "CCSD(T)": 11.1, "ωB97M-V in C-PCM": -2.4}, "energy_without_thermal_terms_by_ωB97M-V_kJ_per_mol": -39.4, "centre": "B2", "centre's_charge": 1.02, "centre's_neighbours": [{"atoms": "B2–O5", "group": "OH₂, which leaves", "length_ang": 1.499, "bond_order": 0.68, "charge": -0.7, "hydrogen_bonds_accepted": 0}, {"atoms": "B2–O1", "group": "OH", "length_ang": 1.44, "bond_order": 0.82, "charge": -0.8, "hydrogen_bonds_accepted": 1, "angle_from_the_leaving_atom": 114}, {"atoms": "B2–F3", "group": "F", "length_ang": 1.419, "bond_order": 0.71, "charge": -0.53, "hydrogen_bonds_accepted": 0, "angle_from_the_leaving_atom": 108}, {"atoms": "B2–F4", "group": "F", "length_ang": 1.425, "bond_order": 0.71, "charge": -0.53, "hydrogen_bonds_accepted": 0, "angle_from_the_leaving_atom": 106}]}, {"point": "held point 1", "what": "No lower saddle was found for this part, in which B2–O5 breaks. In its place this is the structure relaxed with B2–O5 held apart, from which DFT falls to the bonded side when it's let go.", "force_left_on_that_bond_eV_per_ang": 0.02, "free_energy_at_25_C_kJ_per_mol": {"ωB97M-V": 54.3, "PBE0-D3(BJ)": 52.4, "r²SCAN-D4": 46.7, "LC-ωPBE-D3(BJ)": 62.0, "CCSD(T)": 54.3, "ωB97M-V in C-PCM": 46.9}, "energy_without_thermal_terms_by_ωB97M-V_kJ_per_mol": 9.5, "centre": "B2", "centre's_charge": 1.12, "centre's_neighbours": [{"atoms": "B2–O5", "group": "OH₂, which leaves", "length_ang": 3.099, "bond_order": 0.04, "charge": -0.85, "hydrogen_bonds_accepted": 0}, {"atoms": "B2–O1", "group": "OH", "length_ang": 1.324, "bond_order": 1.13, "charge": -0.79, "hydrogen_bonds_accepted": 0, "angle_from_the_leaving_atom": 90}, {"atoms": "B2–F3", "group": "F", "length_ang": 1.347, "bond_order": 0.84, "charge": -0.46, "hydrogen_bonds_accepted": 0, "angle_from_the_leaving_atom": 99}, {"atoms": "B2–F4", "group": "F", "length_ang": 1.347, "bond_order": 0.84, "charge": -0.46, "hydrogen_bonds_accepted": 0, "angle_from_the_leaving_atom": 83}]}, {"point": "intermediate 1", "what": "an intermediate with the bond broken and nothing in its place", "molecules": "BHOF₂ + F⁻ + 4 H₂O", "free_energy_at_25_C_kJ_per_mol": {"ωB97M-V": 54.0, "PBE0-D3(BJ)": 54.4, "r²SCAN-D4": 46.9, "LC-ωPBE-D3(BJ)": 63.9, "CCSD(T)": 54.3, "ωB97M-V in C-PCM": 45.3}, "energy_without_thermal_terms_by_ωB97M-V_kJ_per_mol": 8.3, "centre": "B2", "centre's_charge": 1.1, "centre's_neighbours": [{"atoms": "B2–O5", "group": "OH₂, which leaves", "length_ang": 2.501, "bond_order": 0.11, "charge": -0.75, "hydrogen_bonds_accepted": 1}, {"atoms": "B2–O1", "group": "OH", "length_ang": 1.331, "bond_order": 1.1, "charge": -0.79, "hydrogen_bonds_accepted": 0, "angle_from_the_leaving_atom": 94}, {"atoms": "B2–F3", "group": "F", "length_ang": 1.35, "bond_order": 0.83, "charge": -0.46, "hydrogen_bonds_accepted": 0, "angle_from_the_leaving_atom": 95}, {"atoms": "B2–F4", "group": "F", "length_ang": 1.351, "bond_order": 0.82, "charge": -0.46, "hydrogen_bonds_accepted": 0, "angle_from_the_leaving_atom": 90}], "imaginary_modes_counted_as_real_per_cm": ["29i"]}, {"point": "held point 2", "what": "No lower saddle was found for this part, in which B2–F6 forms. In its place this is the structure relaxed with B2–F6 held apart, from which DFT falls to the bonded side when it's let go.", "force_left_on_that_bond_eV_per_ang": 0.03, "free_energy_at_25_C_kJ_per_mol": {"ωB97M-V": 62.0, "PBE0-D3(BJ)": 60.9, "r²SCAN-D4": 54.0, "LC-ωPBE-D3(BJ)": 69.3, "CCSD(T)": 62.6, "ωB97M-V in C-PCM": 60.0}, "energy_without_thermal_terms_by_ωB97M-V_kJ_per_mol": 20.0, "centre": "B2", "centre's_charge": 1.12, "centre's_neighbours": [{"atoms": "B2–O5", "group": "OH₂, which leaves", "length_ang": 3.371, "bond_order": 0, "charge": -0.78, "hydrogen_bonds_accepted": 1}, {"atoms": "B2–O1", "group": "OH", "length_ang": 1.331, "bond_order": 1.1, "charge": -0.76, "hydrogen_bonds_accepted": 1, "angle_from_the_leaving_atom": 45}, {"atoms": "B2–F3", "group": "F", "length_ang": 1.343, "bond_order": 0.85, "charge": -0.45, "hydrogen_bonds_accepted": 0, "angle_from_the_leaving_atom": 80}, {"atoms": "B2–F4", "group": "F", "length_ang": 1.344, "bond_order": 0.85, "charge": -0.44, "hydrogen_bonds_accepted": 0, "angle_from_the_leaving_atom": 163}, {"atoms": "B2–F6", "group": "F", "length_ang": 3.009, "bond_order": 0.04, "charge": -0.69, "hydrogen_bonds_accepted": 3, "angle_from_the_leaving_atom": 79}]}, {"point": "the products' complex", "molecules": "BHOF₃⁻ + 4 H₂O", "free_energy_at_25_C_kJ_per_mol": {"ωB97M-V": -12.5, "PBE0-D3(BJ)": -12.0, "r²SCAN-D4": -15.6, "LC-ωPBE-D3(BJ)": -5.5, "CCSD(T)": -13.6, "ωB97M-V in C-PCM": -21.8}, "energy_without_thermal_terms_by_ωB97M-V_kJ_per_mol": -66.2, "centre": "B2", "centre's_charge": 1.06, "centre's_neighbours": [{"atoms": "B2–O5", "group": "OH₂, which leaves", "length_ang": 3.556, "bond_order": 0, "charge": -0.8, "hydrogen_bonds_accepted": 1}, {"atoms": "B2–O1", "group": "OH", "length_ang": 1.432, "bond_order": 0.82, "charge": -0.81, "hydrogen_bonds_accepted": 1}, {"atoms": "B2–F3", "group": "F", "length_ang": 1.424, "bond_order": 0.7, "charge": -0.54, "hydrogen_bonds_accepted": 0}, {"atoms": "B2–F4", "group": "F", "length_ang": 1.416, "bond_order": 0.71, "charge": -0.53, "hydrogen_bonds_accepted": 0}, {"atoms": "B2–F6", "group": "F", "length_ang": 1.446, "bond_order": 0.67, "charge": -0.52, "hydrogen_bonds_accepted": 1}]}], "barrier": {"at_25_C_kJ_per_mol": {"ωB97M-V": 62.0, "PBE0-D3(BJ)": 60.9, "r²SCAN-D4": 55.4, "LC-ωPBE-D3(BJ)": 69.3, "CCSD(T)": 62.6, "ωB97M-V in C-PCM": 62.3}, "range_over_the_methods_kJ_per_mol": 13.9, "that_range_as_percent_of_ωB97M-V's_barrier": 22, "by_ωB97M-V_it_runs": "from the separate reactants to held point 2", "its_parts_by_ωB97M-V_kJ_per_mol": {"energy_in_a_vacuum": -50.9, "the_continuum": 70.9, "zero_point_energy": 1.9, "thermal_enthalpy": 5.1, "minus_T_times_entropy": 34.9}, "the_same_rise_by_the_structures'_B3LYP-D4_kJ_per_mol": 57.8, "the_same_rise_in_repeats_kJ_per_mol": {"ωB97M-V/def2-QZVPPD": 61.0, "ωB97M-V by Psi4": 62.1}}, "rates": [{"celsius": 25, "barrier_by_ωB97M-V_kJ_per_mol": 62.0, "log10_of_the_rate_per_second_with_1_mol_per_L_of_etchant": {"ωB97M-V": 1.9, "PBE0-D3(BJ)": 2.1, "r²SCAN-D4": 3.1, "LC-ωPBE-D3(BJ)": 0.6, "CCSD(T)": 1.8, "ωB97M-V in C-PCM": 1.9}, "log10_of_the_dilute_rate_constant_from_the_separate_reactants_by_ωB97M-V_L_per_mol_s": 1.9}, {"celsius": 80, "barrier_by_ωB97M-V_kJ_per_mol": 69.8, "log10_of_the_rate_per_second_with_1_mol_per_L_of_etchant": {"ωB97M-V": 2.5, "PBE0-D3(BJ)": 2.7, "r²SCAN-D4": 3.7, "LC-ωPBE-D3(BJ)": 1.5, "CCSD(T)": 2.5, "ωB97M-V in C-PCM": 2.9}}], "another_path": {"mechanism": "direct: no adduct of the new group was found to lie on the path", "points": ["the reactants' complex", {"point": "saddle 1", "what": "Between the two ends of its descents, B2–F6 forms and B2–O5 breaks.", "unstable_mode_per_cm": "75i", "that_mode_mostly_changes": ["B2–F6"], "free_energy_at_25_C_kJ_per_mol": {"ωB97M-V": 69.3, "PBE0-D3(BJ)": 72.0, "r²SCAN-D4": 61.9, "LC-ωPBE-D3(BJ)": 79.9, "CCSD(T)": 70.1, "ωB97M-V in C-PCM": 65.5}, "energy_without_thermal_terms_by_ωB97M-V_kJ_per_mol": 21.6, "centre": "B2", "centre's_charge": 1.11, "centre's_neighbours": [{"atoms": "B2–O5", "group": "OH₂, which leaves", "length_ang": 4.414, "bond_order": 0, "charge": -0.88, "hydrogen_bonds_accepted": 0}, {"atoms": "B2–O1", "group": "OH", "length_ang": 1.34, "bond_order": 1.06, "charge": -0.76, "hydrogen_bonds_accepted": 0, "angle_from_the_leaving_atom": 115}, {"atoms": "B2–F3", "group": "F", "length_ang": 1.343, "bond_order": 0.84, "charge": -0.45, "hydrogen_bonds_accepted": 0, "angle_from_the_leaving_atom": 46}, {"atoms": "B2–F4", "group": "F", "length_ang": 1.344, "bond_order": 0.84, "charge": -0.45, "hydrogen_bonds_accepted": 0, "angle_from_the_leaving_atom": 109}, {"atoms": "B2–F6", "group": "F", "length_ang": 2.564, "bond_order": 0.09, "charge": -0.67, "hydrogen_bonds_accepted": 3, "angle_from_the_leaving_atom": 57}], "other_imaginary_modes_counted_as_real_per_cm": ["20i"]}, "the products' complex"], "barrier_at_25_C_kJ_per_mol": {"ωB97M-V": 69.3, "PBE0-D3(BJ)": 72.0, "r²SCAN-D4": 63.3, "LC-ωPBE-D3(BJ)": 79.9, "CCSD(T)": 70.1, "ωB97M-V in C-PCM": 67.9}}, "net_reaction": {"about": "That bond's reaction with the neutral reagent, between separate molecules in the continuum with no explicit water, each at 1 mol/L but for water, which is pure. Against eight measured equilibria, ωB97M-V's net reactions are 28 kJ/mol (109%) too favourable for the four in which HF replaces a borate's OH, and 6 (47%) off on average for the rest. Against the NBS tables (Wagman et al., J. Phys. Chem. Ref. Data 11, Suppl. 2, 1982), ωB97M-V in SMD hydrates a lone HF 14 kJ/mol (43%) too weakly, and a water 4 kJ/mol (16%) too strongly, which by itself makes the side with HF too high.", "smiles": "F + O[B-](O)(F)F >> O + O[B-](F)(F)F", "free_energy_at_25_C_kJ_per_mol": {"ωB97M-V": -51.0, "PBE0-D3(BJ)": -51.0, "r²SCAN-D4": -53.7, "LC-ωPBE-D3(BJ)": -50.6, "CCSD(T)": -51.4, "ωB97M-V in C-PCM": -53.0}, "energy_without_thermal_terms_by_ωB97M-V_kJ_per_mol": -58.6}, "starts_in_the_search": 9402, "doubts": ["Some of these results are doubtful; see the notes after them."], "series": ["O[B-:1](F)(F)[OH:2] with each etchant"], "structures_ang": {"the separate cluster": ["O 0.161 1.360 0.283", "B -0.046 -0.027 -0.059", "O 0.743 -0.833 0.843", "F 0.315 -0.284 -1.442", "F -1.452 -0.382 0.018", "H -0.343 1.941 -0.304", "H 0.623 -1.775 0.660"], "the reactants' complex": ["O 1.210 0.506 0.404", "B 0.412 -0.141 1.412", "F 1.042 -1.362 1.769", "F 0.268 0.669 2.576", "O -0.984 -0.456 0.966", "F -2.307 1.408 0.425", "O -0.197 2.770 -0.470", "O -0.925 -2.059 -1.191", "O 1.543 -1.057 -1.781", "H 0.792 1.340 0.092", "H -0.995 -1.076 0.184", "H -1.661 0.479 0.699", "H -0.046 3.540 0.098", "H -1.046 2.378 -0.151", "H -0.010 -1.820 -1.486", "H -0.880 -2.997 -0.953", "H 1.497 -0.470 -0.979", "H 2.288 -1.654 -1.615"], "held point 1": ["O 0.240 0.407 1.846", "B 1.535 0.682 1.839", "F 2.398 -0.061 2.559", "F 2.091 1.720 1.184", "O 1.844 -0.749 -0.892", "F -1.226 1.576 0.245", "O -0.347 -2.397 -0.230", "O 0.497 1.581 -1.731", "O -2.381 -0.598 -0.620", "H -0.358 0.942 1.201", "H 1.100 -1.342 -0.646", "H -0.195 1.626 -1.017", "H -1.114 -1.778 -0.332", "H -0.312 -2.591 0.719", "H 0.004 1.419 -2.549", "H 1.402 0.067 -1.215", "H -2.004 0.257 -0.274", "H -3.172 -0.764 -0.086"], "intermediate 1": ["O 0.115 0.342 1.877", "B 1.418 0.603 1.799", "F 2.307 -0.161 2.468", "F 1.927 1.732 1.260", "O 1.709 -0.588 -0.380", "F -1.373 1.521 0.270", "O -0.420 -2.450 -0.446", "O 0.323 1.353 -1.705", "O -2.603 -0.671 -0.446", "H -0.489 0.882 1.254", "H 1.290 0.101 -0.958", "H -0.368 1.462 -0.993", "H -1.191 -1.840 -0.433", "H 0.362 -1.857 -0.423", "H -0.158 1.020 -2.477", "H 2.587 -0.747 -0.758", "H -2.189 0.186 -0.153", "H -3.247 -0.888 0.244"], "held point 2": ["O 0.398 0.150 1.852", "B 1.404 0.246 0.987", "F 1.846 -0.774 0.233", "F 2.087 1.397 0.868", "O -1.034 -2.010 1.556", "F -0.395 0.767 -1.368", "O -1.536 2.092 0.561", "O -1.148 -1.666 -1.108", "O 1.845 1.560 -2.408", "H -0.121 -0.717 1.805", "H -0.548 -2.830 1.734", "H -1.120 1.614 -0.207", "H -1.121 -1.964 0.563", "H -1.107 1.676 1.326", "H -2.031 -1.729 -1.499", "H -0.865 -0.708 -1.236", "H 0.990 1.253 -1.994", "H 2.458 1.644 -1.663"], "the products' complex": ["O 1.470 0.581 -0.460", "B 1.908 -0.736 -0.813", "F 3.030 -1.154 -0.043", "F 2.254 -0.764 -2.186", "O 0.744 0.679 2.234", "F 0.874 -1.726 -0.608", "O -0.776 1.432 -1.708", "O -2.685 0.678 0.097", "O -1.084 -1.176 1.363", "H 0.059 -0.015 2.059", "H 1.397 0.248 2.806", "H -1.715 -0.562 0.914", "H -0.841 0.940 -2.540", "H 0.063 1.107 -1.283", "H -3.448 0.316 -0.380", "H -2.049 0.961 -0.610", "H 1.282 0.658 0.503", "H -0.481 -1.468 0.653"], "saddle 1": ["O -1.313 -1.907 0.212", "B -0.540 -1.333 1.142", "F -1.024 -0.325 1.886", "F 0.656 -1.813 1.524", "O -0.319 3.069 0.897", "F 0.742 -0.109 -0.711", "O 1.956 1.392 1.017", "O 0.477 -2.483 -1.714", "O -1.306 1.413 -1.172", "H -0.787 -2.386 -0.481", "H -0.773 2.564 0.187", "H 2.017 0.886 1.841", "H 0.505 2.553 1.040", "H 1.535 0.767 0.362", "H 0.677 -1.539 -1.460", "H 0.128 -2.442 -2.617", "H -2.090 0.903 -0.922", "H -0.539 0.789 -1.029"]}, "notes_on_the_results": {"doubts": ["The highest point of the climb is held point 2, and no saddle, so the barrier is only a rough one."]}, "run_times": ["search by a learned potential (OrbMol-v2) plus a model of solvation, 2 runs (11 to 18 atoms): 238 to 1,037 s each on 16 vCPUs (AMD EPYC).", "convergence of saddles, with the descents to their ends, by B3LYP-D4 in C-PCM water, in PySCF, 3 runs (18 atoms): 345 to 801 s each on 4 vCPUs (AMD EPYC).", "relaxation of the lowest candidates by B3LYP-D4 in C-PCM water, in PySCF, 8 runs (2 to 18 atoms): 12 to 375 s each on 4 vCPUs (AMD EPYC).", "vibrations by B3LYP-D4 in C-PCM water, in PySCF, 6 runs (18 atoms): 202 to 313 s each on 16 vCPUs (AMD EPYC).", "search by a learned potential (OrbMol-v2) plus a model of solvation, 4 runs (2 to 7 atoms): 10 to 44 s each on 4 vCPUs (AMD EPYC).", "vibrations by B3LYP-D4 in C-PCM water, in PySCF, 5 runs (2 to 11 atoms): 7 to 113 s each on 4 vCPUs (AMD EPYC).", "def2-TZVPD single points in PySCF, in four functionals in SMD water, and in ωB97M-V also in C-PCM and a vacuum, 11 runs (2 to 18 atoms): 11 to 340 s each on 4 vCPUs (AMD EPYC, Intel Xeon).", "ωB97M-V/def2-QZVPPD single point in SMD water, in PySCF, 6 runs (18 atoms): 120 to 171 s each on 8 vCPUs (AMD EPYC, Intel Xeon).", "ωB97M-V/def2-QZVPPD single point in SMD water, in PySCF, 2 runs (7 to 11 atoms): 26 to 45 s each on 4 vCPUs (AMD EPYC, Intel Xeon)."]}